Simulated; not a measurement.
{"formula": "YAgGe2S6", "space_group": "C2/c", "property": "electric field gradients and quadrupole couplings", "method": {"name": "r²SCAN", "program": "dft", "known_error": "In our tests on 74 crystals, 83 quadrupole couplings of various elements lay typically 10% from the measured ones, and within 25% four times in five, though small ones can be far off."}, "notes": ["The gradients are for atoms at rest. Vzz is the tensor's principal value of largest size. A coupling is the size of eQVzz/h, for the isotope's tabulated quadrupole moment Q (Stone, IAEA, INDC(NDS)-0833, 2021). A site's number counts its element's sites in the structure's order.", "The remaining notes are on the crystal's structure and ground state.", "r²SCAN puts Cu's and Ag's filled d levels too high, so such a compound's gap is typically 0.6 to 1.1 eV too narrow, and can close."], "structure": {"cell": {"a": 12.681, "b": 11.615, "c": 6.563, "beta": 107.02}, "sites": [["Ag", "4e", 0, 0.2192, 0.25], ["Y", "4e", 0, 0.6219, 0.25], ["Ge", "8f", 0.2006, 0.0761, 0.7581], ["S", "8f", 0.1169, 0.4282, 0.1575], ["S", "8f", 0.1308, 0.07, 0.0356], ["S", "8f", 0.1374, 0.2418, 0.6096]], "relaxed_in": "r²SCAN", "starting_structure": "a calculated one from the Alexandria database"}, "values": {"sites": {"Ag": {"Vzz_1e21_V_per_m2": -13.7, "asymmetry": 0.28}, "Y": {"Vzz_1e21_V_per_m2": -1.61, "asymmetry": 0.73}, "Ge": {"Vzz_1e21_V_per_m2": -3.06, "asymmetry": 0.41, "isotope": "73Ge", "quadrupole_coupling_size_MHz": 14.5, "highest_NQR_line_MHz": 2.38}, "S1": {"Vzz_1e21_V_per_m2": 14.8, "asymmetry": 0.16, "Vzz_axis": "towards a neighbouring Ge", "isotope": "33S", "quadrupole_coupling_size_MHz": 24.8, "highest_NQR_line_MHz": 12.5}, "S2": {"Vzz_1e21_V_per_m2": -18.7, "asymmetry": 0.58, "Vzz_axis": "at 88° to its shortest bond (to Ge)", "isotope": "33S", "quadrupole_coupling_size_MHz": 31.4, "highest_NQR_line_MHz": 16.6}, "S3": {"Vzz_1e21_V_per_m2": 15.0, "asymmetry": 0.44, "Vzz_axis": "towards a neighbouring Ge", "isotope": "33S", "quadrupole_coupling_size_MHz": 25.1, "highest_NQR_line_MHz": 12.9}}}, "ground_state": {"method": "r²SCAN", "program": "dft", "energy_above_hull_meV_per_atom": 56, "magnetic_order": "none"}, "notes_on_the_results": {"notes": ["By Löwdin's projections, S1's p orbital along the axis of Vzz holds 1.31 electrons, and the two across it 1.71 each on average; S2's p orbital along the axis of Vzz holds 1.83 electrons, and the two across it 1.36 each on average; S3's p orbital along the axis of Vzz holds 1.29 electrons, and the two across it 1.71 each on average. These counts move charge from anions to cations, so they compare only between sites with like neighbours, and to about 0.03 electron. In our tests such counts followed large changes of a gradient, but not always those of about 10%."]}, "run_times": {"this_property": ["r²SCAN single point with electric field gradients (20 atoms, 90 k-points): 10 s on 16 vCPUs (AMD EPYC).", "r²SCAN single point (20 atoms, 90 k-points): 14 s on 16 vCPUs (AMD EPYC).", "Together these used 6.4 vCPU-minutes."]}}